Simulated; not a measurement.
{"formula": "La4O4SeS2", "space_group": "Amm2", "property": "lattice thermal conductivity", "of": {"temperature_K": 300}, "method": {"name": "the phonons' Boltzmann equation with three-phonon, four-phonon and isotope scattering, and wave-like tunnelling between branches, on forces from r²SCAN", "program": "The DFT code, phono3py 4.13 and FourPhonon 1.3, with our own scripts for the force constants", "known_error": "In our test of r²SCAN near 300 K on 44 crystals that are bonded in three dimensions, it lay typically 13% above single crystals' measured values and 50% above polycrystals', and one in ten was off by a factor of 2."}, "notes": ["The crystal is taken as perfectly ordered, and any mixing of its elements on one kind of site, as in a solid solution, would usually lower the conductivity, and greatly if their masses differ widely.", "The conductivity is a mean over directions, for the perfect lattice as it is at 0 K, whether or not that survives to this temperature.", "The force constants were fitted to the forces in 128 randomly displaced supercells, with Born charges found by perturbation theory with r²SCAN.", "The strongest bonds set the cubic forces' share, which says little of a loosely held atom.", "The carriers' medians are weighted by the heat that each mode carries, and that of the free path needn't be the product of the other two. These medians follow whichever modes still carry the heat, so more scattering can raise them.", "The carriers' speed along a direction is only its part that way, and the figures that name no direction are of the mean.", "Branches are counted from the lowest at each wavevector.", "The phonons' mesh has 910 wavevectors, and a listed mode's share of the heat is that of all its equivalent wavevectors together. The modes nearest Γ also stand for the longer waves that the mesh misses, so their shares, and those of the lowest frequencies, depend on the mesh.", "Tunnelling between branches is in the conductivity, and is left out of the shares of the heat and of the medians.", "An element's sites are numbered in the order in which the structure lists them.", "Wavevectors q are in the reciprocal axes of the conventional cell.", "The remaining notes are on the crystal's structure and ground state.", "The gap in r²SCAN is typically 20 to 30% too narrow, by our tests."], "values": {"conductivity_W_per_m_K": 6.3, "conductivity_by_axis_W_per_m_K": {"a": 6.9, "b": 8.0, "c": 3.9}, "isotopically_pure_conductivity_W_per_m_K": 6.3, "conductivity_in_100_nm_grains_W_per_m_K": 4.1, "conductivity_by_axis_within_one_100_nm_grain_W_per_m_K": {"a": 4.7, "b": 5.7, "c": 2.1}, "frequency_below_which_heat_is_carried_in_100_nm_grains_cm-1": {"50%": 75, "90%": 239}, "percent_of_heat_by_the_lowest_three_branches_in_100_nm_grains": 55, "lattice_thermal_diffusivity_mm2_per_s": 3.5, "isochoric_heat_capacity_MJ_per_m3_K": 1.78, "heat_carriers": {"median_free_path_nm": 35, "median_speed_km_per_s": 2.5, "median_lifetime_ps": 14, "percent_of_heat_capacity_that_carries_half_the_heat": 1.6}, "heat_carriers_along_the_best_direction": {"median_speed_km_per_s": 1.8, "median_lifetime_ps": 11, "percent_of_heat_capacity_that_carries_half_the_heat": 1.8}, "heat_carriers_along_the_worst_direction": {"median_speed_km_per_s": 1.9, "median_lifetime_ps": 27, "percent_of_heat_capacity_that_carries_half_the_heat": 0.29}, "frequency_below_which_heat_is_carried_cm-1": {"50%": 55, "90%": 141}, "percent_of_heat_by_frequency_cm-1": {"0 to 50": 45, "50 to 100": 37, "100 to 150": 9, "150 to 200": 2, "200 to 250": 1, "250 to 300": 1, "300 to 350": 3, "over 350": 3}, "percent_of_heat_by_branch": {"1": 25, "2": 24, "3": 19, "4": 7, "5": 5, "6": 3, "7 to 33": 16}, "modes_that_carry_the_most_heat": [{"branch": 3, "at": "q = (0, 1/13, 0)", "equivalent_wavevectors": 2, "frequency_cm-1": 35, "speed_km_per_s": 5.4, "lifetime_ps": 55, "percent_of_heat": 2.3}, {"branch": 3, "at": "q = (0, 0, 1/5)", "equivalent_wavevectors": 2, "frequency_cm-1": 24, "speed_km_per_s": 4.6, "lifetime_ps": 100, "percent_of_heat": 2.3}, {"branch": 3, "at": "q = (1/7, 0, 0)", "equivalent_wavevectors": 2, "frequency_cm-1": 27, "speed_km_per_s": 4.8, "lifetime_ps": 75, "percent_of_heat": 2.1}, {"branch": 1, "at": "q = (1/7, 0, 1/5)", "equivalent_wavevectors": 4, "frequency_cm-1": 20, "speed_km_per_s": 2.7, "lifetime_ps": 120, "percent_of_heat": 1.8}, {"branch": 2, "at": "q = (1/7, 1/13, 0)", "equivalent_wavevectors": 4, "frequency_cm-1": 26, "speed_km_per_s": 3.0, "lifetime_ps": 85, "percent_of_heat": 1.7}, {"branch": 3, "at": "q = (1/7, 0, 1/5)", "equivalent_wavevectors": 4, "frequency_cm-1": 32, "speed_km_per_s": 4.3, "lifetime_ps": 41, "percent_of_heat": 1.5}, {"branch": 2, "at": "q = (1/7, 1/13, 2/5)", "equivalent_wavevectors": 8, "frequency_cm-1": 35, "speed_km_per_s": 2.6, "lifetime_ps": 64, "percent_of_heat": 1.4}, {"branch": 2, "at": "q = (1/7, 0, 0)", "equivalent_wavevectors": 2, "frequency_cm-1": 16, "speed_km_per_s": 2.9, "lifetime_ps": 140, "percent_of_heat": 1.3}], "heat_capacity_weighted_anharmonic_linewidth_percent_of_frequency": 1.7, "cubic_forces_at_classical_thermal_displacements_percent_of_harmonic": 16, "four_phonon_percent_of_heat_carrying_phonons_scattering": 5, "tunnelling_percent_of_conductivity": 3}, "structure": {"cell": {"a": 8.531, "b": 4.068, "c": 13.026}, "sites": [["La", "2a", 0, 0, 0], ["La", "2b", 0.5, 0, 0.011], ["La", "4c", 0.2392, 0, 0.6866], ["O", "2a", 0, 0, 0.5892], ["O", "2b", 0.5, 0, 0.6118], ["O", "4c", 0.246, 0, 0.0866], ["Se", "2a", 0, 0, 0.3113], ["S", "4c", 0.3735, 0, 0.3504]], "relaxed_in": "r²SCAN", "starting_structure": "a calculated one, made by putting other elements into a structure from the Materials Project or the Crystallography Open Database and relaxing it with the learned potential PET-OMat"}, "ground_state": {"method": "r²SCAN", "program": "dft", "energy_above_hull_meV_per_atom": 2, "magnetic_order": "none"}, "notes_on_the_results": {"notes": ["The conductivity would be 6% higher without four-phonon scattering, and 2% lower in the relaxation-time approximation.", "Our own correction for the longest sound waves, which phono3py's mesh samples poorly, gives 10% of the conductivity.", "The grains' walls are taken to scatter every phonon. The conductivity in grains includes 0.19 W/(m K) of tunnelling, which was calculated again with the walls' scattering added to the modes' widths. The values by axis within one grain include tunnelling.", "Tunnelling isn't calculated again for the mean values without four-phonon scattering and with one isotope of each element, but is held at 0.19 W/(m K).", "By the fitted force constants, the lowest optical mode at Γ is 61 cm⁻¹, moving the atoms mostly along a, with 36% of its kinetic energy on S, 35% on Se and 25% on La (16% on La1); and the lowest mode of the waves that double the cell, at the zone-boundary point q = (0, 0, 1), is 28 cm⁻¹, moving the atoms mostly along a, with 74% of its kinetic energy on La (38% on La3 and 26% on La1). Under 40 cm⁻¹ the fit can be off by tens of cm⁻¹, and can hide a weak instability. A mode can be low because its atoms are heavy, so these shares needn't show which atom is held most loosely.", "A separate calculation of its harmonic spectrum, by frozen waves, found no imaginary mode at its own wavevectors."]}, "run_times": {"this_property": ["Drawing of randomly displaced supercells: 1 s on 4 vCPUs (Intel Xeon).", "r²SCAN single point, 110 runs: from 11 s (33 atoms, 4 k-points) to 54 s (55 atoms, 4 k-points) on 4 vCPUs, summing to 45 min.", "r²SCAN single point, 22 runs: from 11 s to 17 s (both of those: 44 atoms, 2×2×2 k-mesh) on 16 vCPUs (AMD EPYC), summing to 4.9 min.", "r²SCAN DFPT permittivity and Born charges with their ground state (11 atoms, 80 k-points, 300-point k-mesh for the density and further k-points of its own for the field's response): 58 s on 16 vCPUs (AMD EPYC).", "phono3py and FourPhonon, phonon Boltzmann transport with three-phonon scattering and randomly sampled four-phonon processes, after a fit of force constants to given forces (11 atoms, 910 three-phonon q-points): 3.6 min on 16 vCPUs (AMD EPYC).", "Together these used 5.5 vCPU-hours."]}}